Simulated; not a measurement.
{"formula": "Cr6C2N", "space_group": "P-31m", "property": "surface energy and work function", "of": {"face": "(1 0 -1 1)", "termination": "Cr, with Cr at 0.56 Å and C at 0.78 Å beneath it as cut"}, "method": {"name": "r²SCAN on a slab", "program": "dft", "known_error": "In our r²SCAN tests on four faces of Fe and Ni, work functions were 0.25 to 1.0 eV too low, and Fe's mean surface energy matched measurement; other magnets' are untested."}, "notes": ["The slab was started in the crystal's magnetic order, and no other was tried at the face.", "The surface stress is rough: in our test on one face of a metal, it went from 0.8 to 1.9 N/m with the mesh and the thickness.", "The moments are sizes, for each element's outermost atoms, however deep those lie. Each is within a sphere whose radius is about 0.4 of its atom's shortest bond, so a change in that bond at the face changes the value by that alone.", "The cut breaks 56.9 Cr–Cr (2.61 to 2.92 Å), 6.7 Cr–C (2.01 Å) and 6.7 Cr–N (1.98 Å) bonds per nm², for the two new faces together.", "The slab is bare and stoichiometric. A learned potential (PET-OMat) chose its cut and starting positions, from which r²SCAN relaxed it. A reconstruction may have been missed, and no other thickness was tried.", "The remaining notes are on the crystal's structure and ground state.", "r²SCAN can give a metal moments that are too large, or that the real one lacks, and can choose the wrong order.", "r²SCAN puts the magnetic metals Cr, Fe and Co too low in energy beside many of their compounds, so this crystal's energy above the hull may be too high."], "caution": "The crystal's structure or ground state is in some doubt; see the notes after the results.", "structure": {"cell": {"a": 4.893, "c": 4.455}, "sites": [["Cr", "6k", 0.3358, 0, 0.2548], ["C", "2c", "1/3", "2/3", 0], ["N", "1b", 0, 0, 0.5]], "relaxed_in": "r²SCAN", "starting_structure": "a calculated one, made by putting other elements into a structure from the Materials Project or the Crystallography Open Database and relaxing it with the learned potential PET-OMat", "slab": {"atoms": 72, "thickness_A": 12.4, "surface_cell": {"a": 6.62, "b": 9.51, "gamma": 71.8}}}, "values": {"surface_energy_J_per_m2": 2.11, "work_function_eV": 3.72, "tensile_surface_stress_averaged_over_directions_N_per_m": 0.6, "outer_atoms_move_out_from_slab_middle_A": {"Cr": 0.02}, "moment_within_spheres_of_topmost_atoms_μB": {"Cr": 2.83}, "their_moment_within_spheres_in_the_crystal_μB": {"Cr": 1.67}}, "ground_state": {"method": "r²SCAN", "program": "dft", "energy_above_hull_meV_per_atom": 76, "magnetic_order": "antiferromagnetic"}, "notes_on_the_results": {"notes": ["The remaining notes are on the crystal's structure and ground state.", "In its magnetic order, a distortion strains the crystal by up to 1.1% and shifts atoms by up to 0.09 Å, which is averaged out in the structure that is given."]}, "run_times": {"this_property": ["The learned potential PET-OMat, first guess at the structure, which DFT may not use (18 atoms): 12 s on 4 vCPUs (Intel Xeon).", "The learned potential PET-OMat, screening and relaxations of candidate slabs, 5 runs: from 46 s (at most 96 atoms, 1 face) to 4.3 min (at most 96 atoms, 10 faces) on 16 vCPUs (AMD EPYC), summing to 8.8 min.", "r²SCAN relaxation in a fixed cell, 5 runs (spin-polarised, cell with vacuum): from 2.2 min (54 atoms, 40 k-points, 8 steps) to 5.0 min (54 atoms, 40 k-points, 9 steps) on 16 vCPUs, summing to 17 min.", "r²SCAN single point, 9 runs (spin-polarised): from 39 s (18 atoms, 1,155 k-points) to 11 min (54 atoms, 77 k-points, cell with vacuum) on 16 vCPUs, summing to 30 min.", "Together these used 15 vCPU-hours.", "These runs were for 5 cuts of its faces together."]}}